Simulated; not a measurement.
{"formula": "La3MgAl2O9", "space_group": "P-3m1", "property": "plasma frequency and Fermi velocity", "method": {"name": "r²SCAN", "program": "The DFT code and BoltzTraP2 26.3.1", "known_error": "In our tests on 28 metals, its plasma frequencies missed the measured ones by 13% in the median and were mostly too high, most of all in the magnets Fe and FeSn, at 1.7 and 2.6 times the measured."}, "notes": ["BoltzTraP2 interpolated the bands from 394 irreducible k-points. The sums over the Fermi surface are at 300 K, without spin–orbit coupling. The plasma frequency is Drude's, unscreened. All electrons are taken to have one mean free path λ, which isn't calculated. Correlations that make electrons heavier are left out.", "These are the figures of the magnetic order that is given, and can change much with that order.", "The remaining notes are on the crystal's structure and ground state.", "r²SCAN can give a metal moments that are too large, or that the real one lacks, and can choose the wrong order."], "caution": "The crystal's structure or ground state is in some doubt; see the notes after the results.", "structure": {"cell": {"a": 5.402, "c": 6.667}, "sites": [["La", "1a", 0, 0, 0], ["La", "2d", "1/3", "2/3", 0.3381], ["Mg", "1b", 0, 0, 0.5], ["Al", "2d", "1/3", "2/3", 0.8389], ["O", "3e", 0.5, 0, 0], ["O", "6i", 0.1722, 0.8278, 0.6748]], "relaxed_in": "r²SCAN", "starting_structure": "a calculated one from the Alexandria database"}, "values": {"plasma_frequency_eV": 1.59, "rms_fermi_velocity_1e5_m_per_s": 1.61, "resistivity_times_mean_free_path_1e-16_ohm_m2": 33.5, "lowest_plasma_frequency_eV": 1.24, "highest_plasma_frequency_eV": 1.74, "resistivity_times_mean_free_path_along_best_axis_1e-16_ohm_m2": 28.7, "resistivity_times_mean_free_path_along_worst_axis_1e-16_ohm_m2": 50.1, "spin_polarisation_of_current_percent": -99}, "ground_state": {"method": "r²SCAN", "program": "dft", "energy_above_hull_meV_per_atom": 77, "magnetic_order": "ferromagnetic", "kind_of_order_is_decided_in_this_method": false}, "notes_on_the_results": {"notes": ["The plasma frequency is 1.74 eV in the ab plane and 1.24 along c, with a root mean square of 1.59.", "The resistivity times λ is 28.7 × 10⁻¹⁶ Ω m² in the ab plane and 50.1 along c, with a harmonic mean of 33.5.", "The mean plasma frequency is 0.09 eV for the majority spin and 1.59 eV for the minority spin, which add in squares. In these sums the two spins have 0.01 and 0.42 states per eV and atom, with root-mean-square velocities of 0.86 and 1.62 × 10⁵ m/s. With one relaxation time, the current's spin polarisation is 99%, in favour of the minority spin.", "The remaining notes are on the crystal's structure and ground state.", "The magnetic order is undecided, since a rougher run with opposed spins, which are slight within the atomic spheres, ended near or below parallel spins and wasn't followed up.", "The ground state's Fermi level lies about 0.2 eV below a gap of about 3.7 eV, with 1 hole between them for every 15 atoms. The crystal's carriers and moments are those of holes in its anions' p bands. A functional without exact exchange spreads such holes too far, and so can a hybrid on the same symmetric structure. A real crystal would probably trap them, on single anions or in bonds between two, and not be a magnetic metal."]}, "run_times": {"this_property": ["r²SCAN single point with band energies, 5 runs (15 atoms, 486 k-points, spin-polarised): from 18 s (bands at 60 k-points) to 54 s (bands at 320 k-points) on 16 vCPUs (Intel Xeon), summing to 2.8 min.", "BoltzTraP2, band interpolation and Boltzmann transport, 3 runs (15 atoms): from 4 s (17 bands, 60 irreducible k-points) to 4 s (17 bands, 394 irreducible k-points) on 4 vCPUs (Intel Xeon), summing to 12 s.", "Together these used 45 vCPU-minutes."]}}